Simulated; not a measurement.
{"formula": "Sr3Al2Ge4", "space_group": "C2/m", "property": "Seebeck coefficient against doping and temperature", "of": {"carriers": "holes"}, "method": {"name": "Boltzmann equation at a constant relaxation time, on HSE06's bands with spin–orbit coupling, as our own script fitted them to its levels and r²SCAN's", "program": "The DFT code and BoltzTraP2 26.3.1", "known_error": "In our tests on five undoped semimetals at 300 K, it had the wrong sign in two, and missed the measured coefficients by 8 to 79 μV/K, while it gave another, Fe₂VAl, a false gap of about 1 eV. In later tests with the DFT code on ScAs and WSi₂, whose bands overlap by over 1 eV, it had the right signs, and missed their small coefficients by up to 7 μV/K. Our only test on a doped crystal whose bands overlap by over 0.1 eV in r²SCAN was Cu₃SbSe₄, which is really a semiconductor, and there it missed measured coefficients by up to 370 μV/K."}, "notes": ["BoltzTraP2 interpolated the bands from 504 k-points that symmetry leaves distinct, and misses further points near the edges by about 2 meV.", "Each mass is that of one parabolic band with as many holes and the same conductivity or Seebeck coefficient. Those are of the holes alone, and count the undoped crystal's own among them.", "The values without an axis are for grains of all orientations side by side. In so low a symmetry the axes are the conductivity's principal ones, which are found anew at each doping and temperature.", "While one sign of carrier conducts, the coefficient depends on how the relaxation time changes with energy, and not on its length. The second set of values has scattering in proportion to the density of states, which in doped crystals missed measurements by more, nearly always falling short, and sometimes had the wrong sign. Among undoped semimetals it had the measured sign in CoSi, NbP, NbAs, TaAs and ScAs, but on r²SCAN's bands not in Fe₂VAl.", "Doping only moves the Fermi level in the static crystal's bands, which is crude at 10²¹ per cm³. Phonon drag and polarons are left out, and whether the crystal can be so doped or so heated isn't calculated."], "caution": "Some of these results are doubtful; see the notes after them.", "structure": {"cell": {"a": 12.732, "b": 4.176, "c": 8.881, "beta": 110.5}, "sites": [["Sr", "2a", 0, 0, 0], ["Sr", "4i", 0.3951, 0, 0.3137], ["Al", "4i", 0.2946, 0, 0.6492], ["Ge", "4i", 0.1077, 0, 0.3912], ["Ge", "4i", 0.2882, 0, 0.9444]], "relaxed_in": "r²SCAN", "starting_structure": "a calculated one from the Materials Project"}, "values": {"net_doping_per_cm3": [1e+18, 1e+19, 1e+20, 1e+21], "seebeck_coefficient_microvolt_per_K": {"300 K": [6, 38, 56, 28], "600 K": [-5, 16, 94, 54], "900 K": [-15, -1, 91, 75]}, "seebeck_coefficient_with_scattering_by_density_of_states_microvolt_per_K": {"300 K": [14, 19, -5, 21], "600 K": [-10, -6, 7, 21], "900 K": [-22, -19, 1, 20]}, "seebeck_coefficient_by_axis_microvolt_per_K": {"best conducting": {"300 K": [4, 30, 71, 29], "600 K": [-46, -28, 120, 55], "900 K": [-77, -67, 142, 74]}, "second": {"300 K": [34, 68, 32, 30], "600 K": [72, 90, 59, 57], "900 K": [89, 100, 35, 82]}, "third": {"300 K": [-54, -16, 65, 18], "600 K": [-53, -35, 89, 40], "900 K": [-55, -46, 65, 63]}}, "conductivity_over_relaxation_time_1e18_per_ohm_m_s": {"300 K": [3.1, 3.3, 9.0, 53], "600 K": [5.2, 5.2, 8.9, 51], "900 K": [8.1, 8.1, 10, 50]}, "conductivity_over_relaxation_time_by_axis_1e18_per_ohm_m_s": {"best conducting": {"300 K": [4.7, 5.1, 14, 91], "600 K": [7.6, 7.4, 14, 88], "900 K": [12, 11, 15, 84]}, "second": {"300 K": [3.2, 3.7, 9.4, 45], "600 K": [5.6, 6.0, 9.6, 45], "900 K": [8.6, 8.9, 11, 44]}, "third": {"300 K": [1.4, 1.2, 3.1, 22], "600 K": [2.5, 2.4, 3.2, 21], "900 K": [4.0, 3.9, 4.1, 20]}}, "undoped_seebeck_coefficient_microvolt_per_K": {"300 K": 2, "600 K": -7, "900 K": -16}, "undoped_seebeck_coefficient_with_scattering_by_density_of_states_microvolt_per_K": {"300 K": 13, "600 K": -11, "900 K": -22}, "undoped_seebeck_coefficient_by_axis_microvolt_per_K": {"best conducting": {"300 K": 1, "600 K": -48, "900 K": -79}, "second": {"300 K": 30, "600 K": 69, "900 K": 87}, "third": {"300 K": -58, "600 K": -55, "900 K": -56}}, "undoped_conductivity_over_relaxation_time_1e18_per_ohm_m_s": {"300 K": 3.1, "600 K": 5.2, "900 K": 8.1}, "undoped_conductivity_over_relaxation_time_by_axis_1e18_per_ohm_m_s": {"best conducting": {"300 K": 4.7, "600 K": 7.6, "900 K": 12}, "second": {"300 K": 3.2, "600 K": 5.6, "900 K": 8.6}, "third": {"300 K": 1.4, "600 K": 2.5, "900 K": 4.0}}, "undoped_carriers_of_each_sign_per_cm3": {"300 K": 9.3e+18, "600 K": 2.2e+19, "900 K": 4.4e+19}, "fermi_level_below_the_valence_band_top_eV": {"300 K": [0.06, 0.08, 0.2, 0.52], "600 K": [0.06, 0.07, 0.18, 0.51], "900 K": [0.05, 0.06, 0.15, 0.5]}, "conductivity_mass_in_electron_masses": {"300 K": [0.15, 0.16, 0.31, 0.54], "600 K": [0.24, 0.25, 0.34, 0.55], "900 K": [0.33, 0.33, 0.38, 0.57]}, "seebeck_mass_in_electron_masses": {"300 K": [0.24, 0.25, 0.42, 0.93], "600 K": [0.34, 0.35, 0.46, 0.91], "900 K": [0.46, 0.47, 0.54, 0.87]}, "highest_power_factor_over_relaxation_time_1e10_W_per_m_K2_s": {"300 K": 5.5, "600 K": 16, "900 K": 30}, "doping_at_that_power_factor_per_cm3": {"300 K": 7e+20, "600 K": 7e+20, "900 K": 7e+20}, "seebeck_coefficient_at_that_power_factor_microvolt_per_K": {"300 K": 39, "600 K": 66, "900 K": 89}, "with_a_coefficient_of_at_least_100_microvolt_per_K": {"highest_power_factor_over_relaxation_time_1e10_W_per_m_K2_s": {"900 K": 28}, "doping_at_that_power_factor_per_cm3": {"900 K": 5e+20}, "seebeck_coefficient_at_that_power_factor_microvolt_per_K": {"900 K": 100}}, "overlap_of_these_bands_eV": 0.09}, "ground_state": {"method": "r²SCAN", "program": "dft", "energy_above_hull_meV_per_atom": 0, "magnetic_order": "none"}, "notes_on_the_results": {"notes": ["The bands are r²SCAN's, corrected by a fit to HSE06's own levels at 62 k-points. Near the edges the fit misses a point that is left out of it by about 10 meV, on average.", "The bands have an overlap of 0.09 eV, against an overlap of 0.11 eV in r²SCAN with spin–orbit coupling. A narrow gap or an overlap can change much with the method, and these results with it. HSE06 was made self-consistent on a thin k-mesh, which can widen a narrow gap by about 0.05 eV.", "Within 0.3 eV of their top, the valence bands have maxima at a point near k = (0.98, 0.06, 0) (2 valleys) and at the zone-boundary point k = (1, 0, −0.5) (one valley, 0.19 eV lower). Here k is in the reciprocal axes of the conventional cell. Valleys with a barrier of under 15 meV between them count as one.", "If the real crystal has a gap, even HSE06 may leave it too narrow or closed, since the structure was relaxed without one, which can move the bonds that set it.", "The undoped crystal's own electrons and holes change the coefficient by 10 μV/K or more up to 10¹⁹ per cm³ at 300 K, up to 10²⁰ at 600 K and up to 10²⁰ at 900 K, and the second set's often at heavier doping and lower temperature too. Those values, of which some even have their sign reversed, hang on the overlap, and on giving electrons and holes the same relaxation time.", "The undoped values hang on the overlap, and the coefficient above all on the assumption that electrons and holes have the same relaxation time.", "The highest power factor is sought among the dopings of 10¹⁷ to 10²¹ per cm³ that give the coefficient the carriers' own sign, and leave the Fermi level within 0.5 eV of the overlap. At 300, 600 and 900 K its coefficient is under 100 μV/K in size, so the carriers' own conduction of heat would leave a poor thermoelectric.", "The remaining notes are on the crystal's structure and ground state.", "The ground state's bands, in r²SCAN, touch or overlap only slightly, and that functional can close a real gap."]}, "run_times": {"this_property": ["r²SCAN+SOC single point with band energies, 8 runs (9 atoms, 108 k-points): from 16 s (bands at 22 k-points) to 36 s (bands at 113 k-points) on 16 vCPUs (AMD EPYC), summing to 3.5 min.", "Gaussian-process model of a hybrid's correction to the bands, 4 runs: 2 s each on 4 vCPUs (AMD EPYC), summing to 8 s.", "HSE06+SOC single point with band energies, 3 runs (9 atoms, 20 k-points, light settings): from 88 s to 2.5 min (both of those: bands at 16 k-points) on 16 vCPUs (AMD EPYC), summing to 6.0 min.", "BoltzTraP2, band interpolation and Boltzmann transport (9 atoms, 7 bands, 504 irreducible k-points): 35 s on 4 vCPUs (AMD EPYC).", "BoltzTraP2, band interpolation and search for valleys (9 atoms, 7 bands, 504 irreducible k-points): 30 s on 4 vCPUs (AMD EPYC).", "Together these used 2.6 vCPU-hours."]}}